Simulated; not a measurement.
{"formula": "ZnSnSbAs", "space_group": "Cc", "property": "point defect", "of": {"defect": "As on Sb's site"}, "method": {"name": "HSE06 supercell at one k-point, with the atoms held where r²SCAN+rVV10 left them after a search in PBEsol, and corrected for its size", "program": "VASP 6.6.1, with our DFT code for the band gap and the permittivities, and pydefect 0.10.1 for the correction"}, "notes": ["An electron that might trap itself beside it wasn't sought. Only the nearest neighbours are listed, so longer bonds may be left out.", "The remaining notes are on the crystal's structure and ground state.", "The ground state's two gaps alone don't show whether spin–orbit coupling has inverted the bands.", "With spin–orbit coupling a gap in r²SCAN+rVV10 is usually too narrow, unless the bands are inverted, so it needn't be nearer the real one than the gap without."], "caution": "Some of these results are doubtful; see the notes after them.", "structure": {"cell": {"a": 8.575, "b": 8.574, "c": 7.418, "beta": 125.18}, "sites": [["Zn", "4a", 0, 0.1393, 0], ["Sn", "4a", 0.025, 0.3851, 0.5], ["Sb", "4a", 0.1249, 0.1114, 0.7507], ["As", "4a", 0.1498, 0.3632, 0.2494]], "relaxed_in": "r²SCAN+rVV10", "starting_structure": "a calculated one from the Open Quantum Materials Database"}, "values": {"host_band_gap_eV": 0.51, "stable_charges": [0], "transition_levels": []}, "ground_state": {"method": "r²SCAN+rVV10", "program": "our DFT code", "energy_above_hull_meV_per_atom": 12, "magnetic_order": "none"}, "notes_on_the_results": {"notes": ["Charges from +2 to −2 were calculated, in a supercell of 48 atoms whose images lie 11.3 Å apart. There, at one mean-value k-point, away from Γ, VASP relaxed 13 defect structures with PBEsol, and then, with r²SCAN+rVV10, the best at each charge that the defect held. A relaxation stops, often at its first step in the second functional, once it is predicted to gain under 4 meV more in the first or 8 meV in the second, and that gain is counted. One that runs out of steps may have up to 50 meV left. The size correction (after Kumagai and Oba) uses a static permittivity of 14.4 to 17.0 by axis, from our DFT code's perturbation theory with r²SCAN. That functional gives this crystal a direct gap of only 0.19 eV, so the permittivity is a rough one, from a coarse k-mesh that avoids the points of high symmetry.", "VASP then ran HSE06 on one of the defect's structures and on the perfect cell, with the atoms held. Those are the states that were stable in r²SCAN or might become so, and the hybrid hasn't tested any other charge. The valence-band top is the perfect cell's highest level, moved by r²SCAN's step from its k-point to the true top, and the gap of 0.5 eV is HSE06's by our DFT code. These values leave out spin–orbit coupling, which narrows the ground state's gap by 0.11 eV.", "The defect is neutral at every Fermi level, with no level found in the gap. No positive state was found to be stable in the gap. No negative state was found to be stable in the gap.", "Counting from the valence-band top, the study from r²SCAN+rVV10's energies, in the same gap, has no level in the gap.", "At a charge of 0, it has 2 Zn at 2.49 Å and 2 Sn at 2.66 Å, where Sb had 2 Zn at 2.63 Å and 2 Sn at 2.81 Å.", "The remaining notes are on the crystal's structure and ground state.", "In r²SCAN+rVV10, a gap as narrow as this crystal's is often half the real one, or less."], "on_the_method": {"known_error": "This sort of defect wasn't checked systematically, but donors' levels deeper than 0.1 eV were 0.3 eV from measured ones on average, and anion vacancies' 0.5 eV."}}, "run_times": {"this_property": ["Our DFT code, r²SCAN single point, 2 runs (8 atoms): 11 s (45 k-points) and 29 s (180 k-points) on 4 vCPUs (AMD EPYC).", "Our DFT code, r²SCAN single point with band energies (8 atoms, 5×5×5 k-mesh, bands at 194 k-points): 17 s on 16 vCPUs (AMD EPYC).", "Our DFT code, r²SCAN single point with band energies, 2 runs (8 atoms, 5×5×5 k-mesh): 19 s (bands at 5 k-points) and 26 s (bands at 20 k-points) on 4 vCPUs (AMD EPYC).", "Our DFT code, HSE06 single point with band energies, 2 runs (8 atoms, 75 k-points): 2.2 min (bands at 3 k-points) and 3.0 min (bands at 5 k-points) on 16 vCPUs (AMD EPYC).", "Our DFT code, r²SCAN single point with band energies (8 atoms, 75 k-points, bands at 4 k-points): 13 s on 4 vCPUs (AMD EPYC).", "Our DFT code, r²SCAN DFPT permittivity and Born charges with their ground state (8 atoms, 36 k-points): 1.9 min on 16 vCPUs (AMD EPYC).", "Our DFT code, r²SCAN DFPT Γ-point phonons with their ground state (8 atoms, 36 k-points): 28 s on 16 vCPUs (AMD EPYC).", "pydefect, finite-size charge corrections, 11 runs: 2 to 3 s each on 4 vCPUs (AMD EPYC), summing to 23 s.", "Its runs, timed or not, include those on the perfect crystal, and the semilocal search for the defect's structures."]}}